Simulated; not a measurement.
{"formula": "In3AlP4", "space_group": "P-43m", "property": "point defect", "of": {"defect": "P on In's site"}, "method": {"name": "r²SCAN supercell at one k-point, searched from several starting structures in PBEsol, corrected for its size, and set against HSE06's band edges", "program": "VASP 6.6.1, with our DFT code for the band edges and the permittivity, and pydefect 0.10.1 for the correction", "known_error": "This sort of defect wasn't checked systematically, but donors' levels deeper than 0.1 eV were 0.4 eV from measured ones on average, and anion vacancies' 0.6 eV; formation energies were 0.5 eV off for Schottky and Frenkel pairs, nearly all in halides, and a like calculation of neutral oxygen vacancies was 0.8 eV off."}, "notes": ["The remaining notes are on the crystal's structure and ground state.", "The gap in r²SCAN is typically 20 to 30% too narrow, by our tests."], "caution": "Some of these results are doubtful; see the notes after them.", "structure": {"cell": {"a": 5.793}, "sites": [["In", "3c", 0, 0.5, 0.5], ["Al", "1a", 0, 0, 0], ["P", "4e", 0.2386, 0.2386, 0.2386]], "relaxed_in": "r²SCAN", "starting_structure": "a calculated one from the Alexandria database"}, "values": {"host_band_gap_eV": 2.0, "stable_charges": [2, 1, 0, -1], "transition_levels": [{"charges": "+2/+1", "above_valence_band_eV": 1.05, "below_conduction_band_eV": 0.95}, {"charges": "+1/0", "above_valence_band_eV": 1.29, "below_conduction_band_eV": 0.72}, {"charges": "0/-1", "above_valence_band_eV": 1.79, "below_conduction_band_eV": 0.21}], "formation_energy_with_fermi_level_at_valence_band_top_eV": {"+2": -0.22, "+1": 0.83, "0": 2.12, "-1": 3.91, "-2": 6.1}, "formation_energy_with_fermi_level_in_mid_gap_eV": 1.78, "growth_for_these_energies": {"favours_the_defect": "most", "chemical_potentials_from_elements_at_0_K_eV": {"P": 0.0, "In": -0.76}, "in_equilibrium_with": ["the phases into which the crystal would decompose, in its place", "elemental P", "solid AlP from the Materials Project"]}, "opposite_growth": {"chemical_potentials_from_elements_at_0_K_eV": {"P": -0.76, "In": 0.0}, "in_equilibrium_with": ["the phases into which the crystal would decompose, in its place", "elemental In", "solid AlP from the Materials Project"], "adds_to_formation_energy_eV": 1.51}, "unpaired_electrons": {"+2": 0, "+1": 1, "0": 0, "-1": 1}, "capture_of_a_carrier": {"charge_before": 1, "captures": "hole", "zero_phonon_line_eV": 1.05, "relaxation_energy_eV": 0.28, "mean_phonon_energy_meV": 34, "huang_rhys_factor": 8.2, "classical_barrier_to_nonradiative_capture_eV": 0.54, "emission_peak_if_radiative_eV": 0.77, "emission_width_at_300_K_eV": 0.3}}, "ground_state": {"method": "r²SCAN", "program": "our DFT code", "energy_above_hull_meV_per_atom": 9, "magnetic_order": "none"}, "notes_on_the_results": {"notes": ["Charges from +2 to −2 were calculated, in a supercell of 48 atoms whose images lie 10.0 Å apart. There, at one mean-value k-point, away from Γ, VASP relaxed 15 defect structures with PBEsol, and then, with r²SCAN, the best at each charge that the defect held. A relaxation stops, often at its first step in the second functional, once it is predicted to gain under 4 meV more in the first or 8 meV in the second, and that gain is counted. One that runs out of steps may have up to 50 meV left. The size correction (after Kumagai and Oba) uses a static permittivity of 11.7.", "Aligned by the mean electrostatic potential, HSE06's valence-band top lies 0.25 eV below r²SCAN's, and its conduction-band bottom 0.06 eV above r²SCAN's, whose gap is 1.69 eV with the supercell's settings. Unless it is said below, a deep level stays put while those edges move, so its depth changes by that edge's shift.", "At a charge of +2, it has 4 P at 2.26 Å, where In had 4 P at 2.55 Å. At a charge of +1, with one unpaired electron and 78% of the atoms' spin on five P, it has 4 P at 2.35 Å, where In had 4 P at 2.55 Å. At a charge of 0, it has 4 P at 2.36 to 2.49 Å, where In had 4 P at 2.55 Å. At a charge of −1, with one unpaired electron and 75% of the atoms' spin on three P, it has 3 P at 2.24 to 2.40 Å, where In had 4 P at 2.55 Å (of which 1 P is now 3.40 Å away), and lies 1.1 Å off the site.", "These energies put the crystal 9 meV per atom above its competing phases of other formulas, which is within the functional's error, so it is taken as level with them, which narrows the chemical potentials' range or fixes them.", "At a charge of +1 the defect can capture a hole from the valence-band top, which frees 1.05 eV. The atoms then move, by 1.9 amu^½ Å in mass-weighted distance, and give 0.28 eV to phonons, so the emission peaks at 0.77 eV. Of that relaxation, 0.06 eV is the correction for the cell's size, mostly for the ions' polarisation beyond it. The motion and its forces are only those within the cell. By the forces that set off that motion, the phonons' mean energy is 34 meV, and so the Huang–Rhys factor is 8.2. That makes the band 0.23 eV wide at half its height in the cold, and 0.30 eV at 300 K. The two states' parabolas cross 0.54 eV up, which is the classical barrier to capture without light. Any error in HSE06's gap passes into these energies. Stiff modes rule the phonons' mean energy, so the Huang–Rhys factor is a lower bound. In our tests in GaN, this method's emission peaks were 0.15 to 0.9 eV too low.", "With the Fermi level less than 0.11 eV above the valence-band top its energy is below zero, so it would form until it had pushed the Fermi level back.", "The charge +1 is stable by only 0.12 eV, which is within this method's error, so it may not be stable at all. Only the nearest neighbours are listed, so longer bonds may be left out."]}, "run_times": {"this_property": ["Our DFT code, r²SCAN single point (8 atoms, 54 k-points): 5 s on 4 vCPUs (AMD EPYC).", "Our DFT code, HSE06 single point with band energies (8 atoms, 54 k-points, bands at 1 k-point): 16 s on 16 vCPUs (AMD EPYC).", "Our DFT code, r²SCAN single point with band energies (8 atoms, 5×5×5 k-mesh, bands at 4 k-points): 6 s on 4 vCPUs (AMD EPYC).", "Our DFT code, r²SCAN DFPT Γ-point phonons, permittivity and Born charges with their ground state (8 atoms, 5×5×5 k-mesh, further k-points of its own for the field's response): 20 s on 16 vCPUs (AMD EPYC).", "pydefect, finite-size charge corrections, 17 runs: 1 to 3 s each on 4 vCPUs (AMD EPYC), summing to 35 s.", "Its runs, timed or not, include those on the perfect crystal, and any on an element, but not those behind its hull of competing phases."]}}